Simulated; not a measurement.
{"formula": "Cs2ZnPdCl6", "space_group": "I4/mmm", "property": "spin–orbit splittings at the band edges", "method": {"name": "r²SCAN with spin–orbit coupling", "program": "dft", "known_error": "In our tests on 11 semiconductors with no atom heavier than tellurium, r²SCAN's split-off energies were typically 5% under the measured ones (in Carrier and Wei, arXiv:cond-mat/0403409), while its gaps are usually too narrow, and its spin splittings have had only one test against measurement (Sakano et al., arXiv:1205.3005)."}, "notes": ["The bands, and so the gap, were made self-consistent with spin–orbit coupling, with no atom moved.", "The crystal has an inversion, which with time reversal keeps every level twofold, so no band's spins are split.", "Coordinates of k are in the reciprocal axes of the conventional cell.", "The remaining notes are on the crystal's structure and ground state.", "In our tests on compounds of Rh, Ir, Pd, Pt or Au with oxygen or a halogen, the gap in r²SCAN+rVV10 was typically 30 to 50% narrower than HSE06's, which may itself be too wide."], "caution": "Some of these results are doubtful; see the notes after them.", "structure": {"cell": {"a": 7.127, "c": 10.595}, "sites": [["Cs", "4d", 0, 0.5, 0.25], ["Zn", "2a", 0, 0, 0], ["Pd", "2b", 0, 0, 0.5], ["Cl", "4e", 0, 0, 0.2057], ["Cl", "8h", 0.2691, 0.2691, 0]], "relaxed_in": "r²SCAN+rVV10", "starting_structure": "a calculated one from the Open Quantum Materials Database"}, "values": {"r²SCAN_gap_without_the_coupling_eV": 1.21, "r²SCAN_gap_with_the_coupling_eV": 1.18, "valence_top_at": "Γ", "conduction_bottom_at": "zone-boundary point k = (0.5, 0.5, 0.5)", "valence_spin_splitting_meV": 0, "valence_spin_splitting_coefficient_α_eV_Å": 0, "conduction_spin_splitting_meV": 0, "conduction_spin_splitting_coefficient_α_eV_Å": 0}, "ground_state": {"method": "r²SCAN+rVV10", "program": "dft", "energy_above_hull_meV_per_atom": 39, "magnetic_order": "none"}, "notes_on_the_results": {"notes": ["Without the coupling, the valence edge at Γ has three levels within 424 meV. With it, the second pair of levels there lies 394 meV lower than the first, and the third 558 meV lower. The closest fit to one threefold level has a split-off energy of 225 meV. That doesn't count as a value, since levels so far apart may be unrelated, and fit by chance.", "Without the coupling, the conduction edge isn't a threefold level that lies clear of the other bands, so it gets no split-off energy."]}, "run_times": {"this_property": ["r²SCAN single point, 2 runs (10 atoms): 15 s (75 k-points) and 23 s (144 k-points) on 4 vCPUs (Intel Xeon).", "r²SCAN single point with band energies, 2 runs (10 atoms, 75 k-points): 14 s (bands at 42 k-points) and 16 s (bands at 20 k-points) on 4 vCPUs (Intel Xeon).", "r²SCAN+SOC single point with band energies (10 atoms, 75 k-points, with a search for the band edges over many further k-points): 10 s on 16 vCPUs (AMD EPYC).", "Together these used 7.2 vCPU-minutes."]}}